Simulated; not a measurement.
{"formula": "La2N2S", "space_group": "C2/c", "property": "Seebeck coefficient against doping and temperature", "of": {"carriers": "electrons"}, "method": {"name": "Boltzmann equation at a constant relaxation time, on HSE06's bands with spin–orbit coupling, as our own script fitted them to its levels and r²SCAN's", "program": "The DFT code and BoltzTraP2 26.3.1", "known_error": "In our tests on 16 doped crystals with gaps under 1 eV in r²SCAN, it missed 66 measured coefficients by 20 μV/K in the median, and nine in ten by under 70."}, "notes": ["BoltzTraP2 interpolated the bands from 629 k-points that symmetry leaves distinct, and misses further points near the edges by about 4 meV.", "Each mass is that of one parabolic band with as many electrons and the same conductivity or Seebeck coefficient. Those are of the electrons alone, and count the undoped crystal's own among them.", "The values without an axis are for grains of all orientations side by side. In so low a symmetry the axes are the conductivity's principal ones, which are found anew at each doping and temperature.", "While one sign of carrier conducts, the coefficient depends on how the relaxation time changes with energy, and not on its length. The second set of values has scattering in proportion to the density of states, which in doped crystals missed measurements by more, nearly always falling short, and sometimes had the wrong sign.", "The highest power factor is sought among the dopings of 10¹⁷ to 10²¹ per cm³ that give the coefficient the carriers' own sign, and leave the Fermi level within 0.5 eV of the gap.", "Doping only moves the Fermi level in the static crystal's bands, which is crude at 10²¹ per cm³. Phonon drag and polarons are left out, and whether the crystal can be so doped or so heated isn't calculated."], "caution": "Some of these results are doubtful; see the notes after them.", "structure": {"cell": {"a": 13.891, "b": 4.204, "c": 6.689, "beta": 101.44}, "sites": [["La", "8f", 0.1432, 0.2147, 0.146], ["N", "8f", 0.221, 0.366, 0.5303], ["S", "4e", 0, 0.7248, 0.25]], "relaxed_in": "r²SCAN", "starting_structure": "a calculated one from the Alexandria database"}, "values": {"net_doping_per_cm3": [1e+18, 1e+19, 1e+20, 1e+21], "seebeck_coefficient_microvolt_per_K": {"300 K": [-504, -319, -186, -80], "600 K": [-679, -482, -295, -131], "900 K": [-721, -543, -348, -163]}, "seebeck_coefficient_with_scattering_by_density_of_states_microvolt_per_K": {"300 K": [-360, -176, -41, -45], "600 K": [-519, -324, -148, -66], "900 K": [-601, -416, -228, -95]}, "seebeck_coefficient_by_axis_microvolt_per_K": {"best conducting": {"300 K": [-513, -327, -190, -81], "600 K": [-684, -487, -299, -129], "900 K": [-736, -544, -348, -159]}, "second": {"300 K": [-499, -314, -182, -82], "600 K": [-680, -483, -297, -137], "900 K": [-693, -548, -354, -170]}, "third": {"300 K": [-495, -311, -184, -77], "600 K": [-670, -473, -287, -127], "900 K": [-730, -536, -341, -160]}}, "conductivity_over_relaxation_time_1e18_per_ohm_m_s": {"300 K": [0.061, 0.6, 5.3, 40], "600 K": [0.045, 0.45, 4.4, 37], "900 K": [0.039, 0.38, 3.7, 33]}, "conductivity_over_relaxation_time_by_axis_1e18_per_ohm_m_s": {"best conducting": {"300 K": [0.078, 0.78, 7.1, 58], "600 K": [0.062, 0.61, 6.0, 52], "900 K": [0.053, 0.52, 5.1, 46]}, "second": {"300 K": [0.055, 0.54, 4.6, 34], "600 K": [0.04, 0.4, 3.8, 33], "900 K": [0.035, 0.34, 3.3, 30]}, "third": {"300 K": [0.05, 0.49, 4.1, 28], "600 K": [0.035, 0.35, 3.3, 26], "900 K": [0.028, 0.28, 2.7, 24]}}, "undoped_seebeck_coefficient_microvolt_per_K": {"600 K": -66, "900 K": -10}, "undoped_seebeck_coefficient_with_scattering_by_density_of_states_microvolt_per_K": {"600 K": -503, "900 K": -123}, "undoped_seebeck_coefficient_by_axis_microvolt_per_K": {"best conducting": {"600 K": 551, "900 K": 432}, "second": {"600 K": -676, "900 K": -528}, "third": {"600 K": -971, "900 K": -677}}, "undoped_conductivity_over_relaxation_time_1e18_per_ohm_m_s": {"600 K": 6.4e-05, "900 K": 0.0079}, "undoped_conductivity_over_relaxation_time_by_axis_1e18_per_ohm_m_s": {"best conducting": {"600 K": 0.0001, "900 K": 0.013}, "second": {"600 K": 5.9e-05, "900 K": 0.0069}, "third": {"600 K": 3e-05, "900 K": 0.0034}}, "undoped_carriers_of_each_sign_per_cm3": {"600 K": 750000000000000.0, "900 K": 1e+17}, "fermi_level_above_the_conduction_band_bottom_eV": {"300 K": [-0.07, 0.0, 0.08, 0.19], "600 K": [-0.23, -0.11, 0.01, 0.17], "900 K": [-0.43, -0.25, -0.07, 0.14]}, "conductivity_mass_in_electron_masses": {"300 K": [0.46, 0.47, 0.53, 0.7], "600 K": [0.62, 0.62, 0.65, 0.76], "900 K": [0.74, 0.74, 0.75, 0.84]}, "seebeck_mass_in_electron_masses": {"300 K": [1.1, 1.2, 1.8, 2.8], "600 K": [2.1, 2.1, 2.3, 2.5], "900 K": [2.3, 2.3, 2.3, 2.3]}, "highest_power_factor_over_relaxation_time_1e10_W_per_m_K2_s": {"300 K": 29, "600 K": 65, "900 K": 89}, "doping_at_that_power_factor_per_cm3": {"300 K": 5e+20, "600 K": 7e+20, "900 K": 9e+20}, "seebeck_coefficient_at_that_power_factor_microvolt_per_K": {"300 K": -112, "600 K": -152, "900 K": -172}, "gap_of_these_bands_eV": 1.26}, "ground_state": {"method": "r²SCAN", "program": "dft", "energy_above_hull_meV_per_atom": 0, "magnetic_order": "none"}, "notes_on_the_results": {"notes": ["The bands are r²SCAN's, corrected by a fit to HSE06's own levels at 67 k-points. Near the edges the fit misses a point that is left out of it by about 6 meV, on average.", "The bands have a gap of 1.26 eV, against a gap of 0.82 eV in r²SCAN with spin–orbit coupling. HSE06 places f bands only roughly, so these results would be unreliable if the narrow f bands of La lay near a band edge, which this calculation doesn't tell.", "Within 0.3 eV of their bottom, the conduction bands have minima at the zone-boundary point k = (1, 0, 0) (one valley), at Γ (one valley, 0.04 eV higher), at the zone-boundary point k = (0.5, 0.5, −0.5) (2 valleys, 0.10 eV higher), at the zone-boundary point k = (0.5, 0.5, 0) (one valley, 0.11 eV higher) and further off at other points. Here k is in the reciprocal axes of the conventional cell. Valleys with a barrier of under 15 meV between them count as one.", "The undoped crystal's own electrons and holes change the coefficient by 10 μV/K or more up to 10¹⁸ per cm³ at 900 K, and the second set's often at heavier doping and lower temperature too. Those values hang on the gap, and on giving electrons and holes the same relaxation time.", "The undoped values hang on the gap, and the coefficient above all on the assumption that electrons and holes have the same relaxation time. At 600 K they hold only for a perfect crystal, since a real one's defects can outnumber so few carriers. At 600 K the coefficient can be tens of μV/K off, since the sums count no state over 18 kT from the Fermi level. At 300 K the gap is too wide for the sums to give them.", "The remaining notes are on the crystal's structure and ground state.", "At its size, the gap in r²SCAN is typically 20 to 40% too narrow, by our tests, and can be under half the real one."]}, "run_times": {"this_property": ["r²SCAN+SOC single point with band energies, 10 runs (10 atoms, 120 k-points): from 12 s (bands at 12 k-points) to 51 s (bands at 133 k-points) on 16 vCPUs (AMD EPYC), summing to 4.7 min.", "Gaussian-process model of a hybrid's correction to the bands, 4 runs: 1 to 2 s each on 4 vCPUs (AMD EPYC), summing to 7 s.", "HSE06+SOC single point with band energies, 3 runs (10 atoms, 30 k-points, light settings): from 75 s to 91 s (both of those: bands at 17 k-points) on 16 vCPUs (AMD EPYC), summing to 4.2 min.", "BoltzTraP2, band interpolation and Boltzmann transport (10 atoms, 6 bands, 629 irreducible k-points): 27 s on 4 vCPUs (AMD EPYC).", "BoltzTraP2, band interpolation and search for valleys (10 atoms, 6 bands, 629 irreducible k-points): 25 s on 4 vCPUs (AMD EPYC).", "Together these used 2.4 vCPU-hours."]}}